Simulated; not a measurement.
{"step": "H in the N vacancy → the vacancy + H on a nearby anion, in a cell of charge +2", "site": "a vacancy of N", "place": "5.8 Å into the Al₀.₂₅Ga₀.₇₅N from interface 2, the N face, (000-1), of Al₀.₂₅Ga₀.₇₅N under Si₃N₄", "stack": "Si₃N₄ on the polar faces of Al₀.₂₅Ga₀.₇₅N", "series": ["the step H in the N vacancy → the vacancy + H on a nearby anion, in a cell of charge +2, at the N vacancy of Al₀.₂₅Ga₀.₇₅N in a stack of Si₃N₄ on the polar faces of Al₀.₂₅Ga₀.₇₅N, by its depth at interface 2, the N face, (000-1), of Al₀.₂₅Ga₀.₇₅N under Si₃N₄"], "model": "The clean cell has 292 atoms and is 11.5 × 11.5 Å in the plane. It repeats 12 Å of Al₀.₂₅Ga₀.₇₅N and 11 Å of amorphous Si₃N₄, with no vacuum. In the plane the Al₀.₂₅Ga₀.₇₅N has r²SCAN's lattice constant of GaN (a = 3.184 Å). About a quarter of each plane's cations are Al, at random, but its band edges are an ordered alloy's. The film is one small network of about 3.0 g/cm³, which stands in for the glass. 10% of its atoms are H, which its band edges and permittivity leave out. Interface 1 has ten Ga–N and three Al–N bonds to the film. Interface 2 has seven N–Si bonds to the film, with three threefold N atoms left unbonded to it. Both faces' bonding was chosen by counting electrons, to fill every bond and to offset the crystal's polarisation. In r²SCAN the highest filled level, which lies mostly on N in the film, is 0.5 eV over the channel's valence edge. The cell has one twofold N atom, five fourfold N atoms and one fivefold Si atom. The cell has the bonds of a model of Si₃N₄ on the polar faces of GaN. That is one of 48 networks that were annealed by switching bonds under a model of springs, with 21 H atoms on chosen sorts of site. The learned potential PET-MAD relaxed the lowest, and r²SCAN chose among eight for a low energy, a clean gap, a small field in the channel and a usual density. The cell was aged until 47 anneals and pushes with PET-MAD proposed nothing that r²SCAN put 0.01 eV lower. r²SCAN then relaxed its atoms and its period. A real interface has many local structures, and this is only one.", "method": "Plane-wave PAW DFT in our DFT code, with waves that fade out about a cutoff of 510 eV and end at 561, the one k-point (¼, ¼, ¼) and 0.01 eV of Gaussian smearing. A model of springs sketched routes for this step, with its possible partners and the sides from which they meet. A learned potential followed those, and proposed 4 routes. The meta-GGA r²SCAN took a single point at each one's top, and relaxed the ends of each, with all atoms free in a fixed lattice. It ran a climbing-image nudged elastic band of five inner images on 2 of them, and the one with about the lowest top is given, with a preference for the named bonds and for low ends. The screened hybrid HSE06 then relaxed that route's ends and band again. The values in the double range-separated hybrid HISS are single points on HSE06's structures. A charge's periodic images are removed by this study's own solution of Komsa and Pasquarello's model for layered dielectrics. A band edge is the bulk's in the same functional, lined up by the potential in its layer. Every functional's start, top and end were solved with a search for lower electronic states. This is one step at one site of one model, and another mechanism can be lower. The energies have no vibrations, tunnelling or temperature.", "known_errors": "Against 10 measured activation energies of H₂'s reaction with dangling bonds and of the H's loss, with zero-point terms, HSE06 was 0.35 eV off on average (16% of their size). That missed our marks, but beat predicting no change between like cases. The others' mean misses were: HISS 0.36 eV (17%), r²SCAN 0.39 eV (18%). At the Si and Ge of a channel, its barriers counted from H₂ in the gas were on average 0.33 eV too low (21%), and its energies to free an H atom 0.48 eV too high (18%). Some of the measured barriers count from H₂ dissolved in the oxide, which could move that first error by 0.1 eV (6%) either way. Those are all in Si, SiGe, SiC or SiO₂, and no other material's, passivant's or step's energy was checked. In 162 cases drawn at random, a wider search from another seed found a top over 0.1 eV lower in r²SCAN for 11, by up to 1.05 eV (65% of its barrier). In 124 cases, VASP's r²SCAN barrier on the same structures differed by 0.01 eV on average (0.9%).", "notes": ["In r²SCAN another route's end, with the products placed otherwise, lies 0.09 eV under this one's, so the barrier from there is that much higher."], "conventions": "The reaction energy is the end's less the start's. Each is this route's own local minimum, with the reactants or the products side by side, and their lowest form can lie well under it. Atoms keep their numbers in the clean stack, but for added ones and the site's own H, which follow those, and z runs across the layers. Each near atom is given in one periodic image, so a bond may cross the cell's edge. An IAO charge is an atom's charge in our DFT code's intrinsic atomic orbitals. This thin cell's gap is wider than the bulk's, so it can hold a carrier on atoms that it would leave in a thick layer.", "bonds_in_HSE06": {"formed": ["N33–H293"]}, "barrier_eV": {"HSE06": 2.23, "HISS": 2.51, "r²SCAN": 2.16}, "reverse_barrier_eV": {"HSE06": 0.77, "HISS": 0.85, "r²SCAN": 0.64}, "reaction_energy_eV": {"HSE06": 1.46, "HISS": 1.65, "r²SCAN": 1.52}, "agreement_of_the_functionals": {"spread_of_the_barrier": "0.35 eV, or 16% of HSE06's barrier", "all_give_the_reaction_energy_one_sign": true}, "paths": {"HSE06": {"distance_along_it_angstrom": [0.0, 0.43, 0.88, 1.41, 1.88, 2.25, 2.6], "uncorrected_energy_eV": [0.0, 0.1, 0.48, 1.38, 2.23, 1.61, 1.45], "lengths_angstrom": {"N33–H293": [3.35, 3.02, 2.6, 2.05, 1.48, 1.07, 1.04], "Al50–H293": [2.91, 2.71, 2.38, 2.13, 1.99, 1.97, 2.04]}}, "r²SCAN": {"distance_along_it_angstrom": [0.0, 0.43, 0.89, 1.45, 1.89, 2.24, 2.59], "uncorrected_energy_eV": [0.0, 0.1, 0.49, 1.44, 2.16, 1.66, 1.5], "lengths_angstrom": {"N33–H293": [3.35, 3.02, 2.6, 2.01, 1.48, 1.08, 1.04], "Al50–H293": [2.92, 2.71, 2.38, 2.11, 2.0, 1.98, 2.04]}}}, "hydrogen's_vibrations_in_r²SCAN": {"moving_atoms_with_all_others_held": ["H293"], "harmonic_modes_per_cm": {"start": [692, 821, 860], "top": ["1235i", 869, 1253], "end": [741, 958, 2950]}, "zero_point_energy_to_add_eV": {"barrier": {"H": -0.016, "D": -0.011}, "reverse_barrier": {"H": -0.157, "D": -0.111}, "reaction_energy": {"H": 0.141, "D": 0.1}}}, "rates": {"about": "Estimates as (kT/h) exp(−barrier/kT), with any zero-point term above, and with no entropy or tunnelling. They are for atoms that already lie as at that end, so the supply of a reactant isn't in them. A barrier under 0.15 eV has none, nor has a path with no top between its ends, or an end that is held or that lies over a dip. The isotope ratio is from the harmonic partition functions of the modes above. An error of 0.1 eV is a factor of 18 at 125 °C, and of 6 at 400 °C.", "forward at 125 °C": {"log10_per_second": {"HSE06": -15.1, "HISS": -18.7, "r²SCAN": -14.2}, "spread_in_decades": 4.5, "rate_over_that_with_D_for_every_moving_H": 1.3}, "forward at 400 °C": {"log10_per_second": {"HSE06": -3.4, "HISS": -5.5, "r²SCAN": -2.9}, "spread_in_decades": 2.6, "rate_over_that_with_D_for_every_moving_H": 1.4}, "reverse at 125 °C": {"log10_per_second": {"HSE06": 5.2, "HISS": 4.1, "r²SCAN": 6.8}, "spread_in_decades": 2.7, "rate_over_that_with_D_for_every_moving_H": 4.0}, "reverse at 400 °C": {"log10_per_second": {"HSE06": 8.6, "HISS": 8.0, "r²SCAN": 9.5}, "spread_in_decades": 1.5, "rate_over_that_with_D_for_every_moving_H": 2.4}}, "electrons_in_HSE06": {"gap of Al₀.₂₅Ga₀.₇₅N, eV": 3.72, "start": {"iao_charges": {"H293": -0.19, "Al81": 1.05, "Al50": 1.1, "Ga83": 0.81, "Ga78": 0.85, "N33": -0.93}, "localised orbitals over the valence edge of Al₀.₂₅Ga₀.₇₅N": [{"eV": 3.54, "spin": "both", "filling": 0.0, "largest_shares": {"H293": 0.16, "Ga78": 0.14, "Ga83": 0.1, "N62": 0.05}}]}, "top": {"iao_charges": {"H293": 0.13, "Al81": 1.02, "Al50": 1.08, "Ga83": 0.75, "Ga78": 0.57, "N33": -0.89}, "localised orbitals over the valence edge of Al₀.₂₅Ga₀.₇₅N": [{"eV": 2.92, "spin": "both", "filling": 0.0, "largest_shares": {"Ga83": 0.2, "H293": 0.16, "Al81": 0.09, "N33": 0.08}}]}, "end": {"iao_charges": {"H293": 0.28, "Al81": 0.95, "Al50": 1.1, "Ga83": 0.6, "Ga78": 0.57, "N33": -0.89}, "localised orbitals over the valence edge of Al₀.₂₅Ga₀.₇₅N": [{"eV": 3.56, "spin": "both", "filling": 0.0, "largest_shares": {"Ga83": 0.14, "Ga78": 0.12, "H293": 0.06, "Al81": 0.05}}]}}, "ends_in_HSE06": {"start": [{"atom": "H293", "bonds_angstrom": {}}, {"atom": "Al81", "bonds_angstrom": {"N96": 1.839, "N66": 1.856, "N63": 1.865}, "bond_angles_degrees": [111.6, 113.5, 116.8]}, {"atom": "Al50", "bonds_angstrom": {"N36": 1.872, "N33": 1.875, "N38": 1.887, "N5": 1.957}, "bond_angles_degrees": [92.4, 94.6, 95.0, 118.4, 119.9, 120.2]}, {"atom": "Ga83", "bonds_angstrom": {"N98": 1.904, "N71": 1.908, "N68": 1.91}, "bond_angles_degrees": [113.4, 113.5, 114.2]}, {"atom": "Ga78", "bonds_angstrom": {"N64": 1.889, "N93": 1.892, "N62": 1.897}, "bond_angles_degrees": [112.6, 115.4, 116.8]}, {"atom": "N33", "bonds_angstrom": {"Al50": 1.875, "Ga47": 1.927, "Ga49": 1.941, "Ga18": 1.987}, "bond_angles_degrees": [86.4, 105.4, 106.9, 112.0, 118.9, 121.3]}], "end": [{"atom": "H293", "bonds_angstrom": {"N33": 1.036}}, {"atom": "Al81", "bonds_angstrom": {"N96": 1.848, "N66": 1.88, "N63": 1.885}, "bond_angles_degrees": [110.6, 112.0, 113.6]}, {"atom": "Al50", "bonds_angstrom": {"N36": 1.852, "N38": 1.859, "N5": 1.924, "N33": 1.933}, "bond_angles_degrees": [94.0, 96.3, 97.9, 115.0, 117.1, 124.7]}, {"atom": "Ga83", "bonds_angstrom": {"N98": 1.952, "N68": 1.968, "N71": 1.981}, "bond_angles_degrees": [107.2, 107.4, 108.8]}, {"atom": "Ga78", "bonds_angstrom": {"N93": 1.914, "N64": 1.969, "N62": 1.997}, "bond_angles_degrees": [107.1, 108.8, 110.1]}, {"atom": "N33", "bonds_angstrom": {"H293": 1.036, "Al50": 1.933, "Ga47": 2.025, "Ga49": 2.033, "Ga18": 2.299}}]}, "near_atoms_in_HSE06_angstrom": {"start": {"H293": [0.26, 1.08, 1.29], "N33": [-0.2, -0.78, -1.46], "Ga78": [-0.26, -0.99, 1.77], "Al50": [0.28, 1.03, -1.62], "Ga49": [1.14, -2.06, -0.88], "Ga47": [-1.98, -1.29, -0.9], "N62": [-2.0, -1.26, 1.06], "N64": [1.13, -2.06, 1.07], "N36": [-1.06, 2.33, -1.5], "N38": [2.09, 1.53, -1.52], "Ga83": [2.14, 1.55, 1.73], "Al81": [-1.16, 2.39, 1.71], "N63": [-2.79, 1.74, 1.08], "N68": [3.31, 0.23, 1.0], "Ga18": [-0.24, -0.82, -3.44], "N35": [2.88, -1.49, -1.51], "N5": [0.31, 1.0, -3.58], "N93": [-0.17, -0.82, 3.65], "N71": [2.4, 3.3, 1.03], "Al56": [2.44, 3.27, -0.86], "N66": [-0.61, 4.03, 1.04], "N96": [-1.05, 2.28, 3.55], "Al23": [2.08, 1.48, -3.48], "Ga110": [0.24, 1.0, 4.27], "Ga21": [-1.06, 2.31, -3.55], "N98": [2.05, 1.5, 3.63]}, "top, those over 0.1 Å from the start": {"H293": [0.0, 0.0, 0.0], "N33": [-0.18, -0.69, -1.3], "Ga78": [-0.2, -0.8, 1.7]}, "end, those over 0.1 Å from the start": {"H293": [-0.13, -0.36, -0.35], "N33": [-0.18, -0.71, -1.32], "Ga78": [-0.17, -0.74, 1.77], "Al50": [0.31, 1.12, -1.68], "Ga83": [1.93, 1.45, 1.69], "Ga18": [-0.23, -0.75, -3.62]}}, "other_routes_in_r²SCAN": ["Its top lies 0.11 eV over the given one's."], "run_times": ["r²SCAN relaxation in our DFT code (292 atoms): 58 s on 16 vCPUs (AMD EPYC).", "r²SCAN single point with a search for lower states in our DFT code, 4 runs (292 atoms): 137 to 452 s each on 16 vCPUs (AMD EPYC, Intel Xeon Platinum 8259CL).", "sketches of the reaction's routes from a model of springs: 3 s on 2 vCPUs (AMD EPYC).", "searches for saddles and their ends with a learned potential, and not DFT (292 atoms): 78 s on one shared H100.", "r²SCAN single point in our DFT code, 4 runs (292 atoms): 51 to 63 s each on 16 vCPUs (AMD EPYC, Intel Xeon 6975P-C).", "r²SCAN relaxation of a reaction's end in our DFT code, 8 runs (292 atoms): 77 to 159 s each on 16 vCPUs (AMD EPYC, AMD EPYC 9755, Intel Xeon, Intel Xeon 6975P-C).", "r²SCAN elastic band in our DFT code, 2 runs (292 atoms): 664 to 885 s each on 16 vCPUs (AMD EPYC).", "HSE06 relaxation in our DFT code (292 atoms): 342 s on 16 vCPUs (AMD EPYC).", "HSE06 single point with a search for lower states in our DFT code (292 atoms): 37 s on one H200.", "HSE06 relaxation of a reaction's end in our DFT code, 2 runs (292 atoms): 300 to 368 s each on 16 vCPUs (AMD EPYC).", "HSE06 elastic band in our DFT code (292 atoms): 2,566 s on 32 vCPUs (Intel Xeon).", "HSE06 single point with a search for lower states in our DFT code, 3 runs (292 atoms): 775 to 1,290 s each on 32 vCPUs (AMD EPYC, Intel Xeon).", "HISS single point with a search for lower states in our DFT code, 3 runs (292 atoms): 742 to 1,129 s each on 32 vCPUs (AMD EPYC, Intel Xeon).", "HISS single point with a search for lower states in our DFT code (292 atoms): 59 s on one H200.", "r²SCAN displacements of hydrogen in our DFT code, 3 runs (292 atoms): 143 to 340 s each on 16 vCPUs (AMD EPYC, Intel Xeon)."]}